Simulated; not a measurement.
{"formula": "In3VO6", "space_group": "R-3", "property": "vacancy", "of": {"defect": "In vacancy", "charge": 0}, "method": {"name": "r²SCAN+U (U = 1 eV on V) supercell, relaxed in a fixed cell", "program": "dft", "known_error": ""}, "notes": ["Only the neutral defect was calculated, though in a crystal with a gap a charged one may cost less.", "The remaining notes are on the crystal's structure and ground state.", "In our tests on oxides, the gap in r²SCAN with a U missed measured ones by 0.5 eV on average, and was about as often too wide as too narrow.", "r²SCAN+U can choose the wrong magnetic order, or give one to a crystal that really has none."], "caution": "The crystal's structure or ground state is in some doubt; see the notes after the results.", "values": {"formation_energy_with_its_atom_put_in_its_element_eV": null, "element_as": null, "change_of_net_moment_muB": null}, "structure": {"cell": {"a": 9.013, "c": 10.575}, "sites": [["In", "18f", 0.0421, 0.2676, 0.2061], ["V", "3a", 0, 0, 0], ["V", "3b", 0, 0, 0.5], ["O", "18f", 0.0246, 0.2061, 0.4023], ["O", "18f", 0.0261, 0.186, 0.8807]], "relaxed_in": "r²SCAN+U (U = 1 eV on V)", "starting_structure": "a calculated one from the Alexandria database"}, "ground_state": {"method": "r²SCAN+U", "program": "dft", "energy_above_hull_meV_per_atom": 31, "magnetic_order": "ferromagnetic", "kind_of_order_is_decided_in_this_method": false}, "notes_on_the_results": {"notes": ["Its energy isn't settled. The crystal itself has a lower form, into which the defect lets it relax. With the atom put back, the supercell of 80 atoms relaxes to 3 meV per atom under the crystal, or 0.23 eV in all. There O has moved furthest, by 0.06 Å, and to within 0.1 Å the space group is R-3. It changes how the orbitals are filled over 5.1 Å away, so the supercell has left the crystal's state. In a supercell of 80 atoms that repeats every 10.6 Å, the calculation gave 2.82 eV for the vacancy, against tetragonal In (space group I4/mmm). The vacancy is set against the supercell relaxed without it, which lies 0.23 eV under the undistorted crystal. The cell's net moment changed by −3.00 μB. A lone vacancy's energy in this crystal may be very different, so nothing here counts as a value. A learned potential (PET-OMat) gave DFT its first guess. Four further starting structures for DFT had a new bond between two of the vacancy's anions, or one anion moved into the empty site. Those gave no clearly lower form.", "The remaining notes are on the crystal's structure and ground state.", "The magnetic order is undecided, since the lowest states are too close to rank with confidence.", "The gap depends on the order: in r²SCAN+U and on the same k-points, another state, with a net moment of 1.0 μB per formula unit, has a gap that is 0.13 eV wider."]}, "run_times": {"this_property": ["The learned potential PET-OMat, relaxations of a supercell with a vacancy (79 atoms, 1 defect position): 51 s on 16 vCPUs (Intel Xeon).", "r²SCAN+U relaxation in a fixed cell, 18 runs (3×3×3 k-mesh, spin-polarised): from 10 min (80 atoms, 6 steps) to 48 min (79 atoms, 33 steps) on 16 vCPUs (AMD EPYC), summing to 8.8 h.", "r²SCAN+U single point, 2 runs (20 atoms, spin-polarised): 22 s (108 k-points) and 36 s (6×6×6 k-mesh) on 4 vCPUs (Intel Xeon).", "r²SCAN+U relaxation in a fixed cell, with its SCF unconverged (79 atoms, 3×3×3 k-mesh, spin-polarised, 1 step): 53 min on 16 vCPUs (AMD EPYC).", "r²SCAN+U relaxation in a fixed cell, unfinished (79 atoms, 3×3×3 k-mesh, spin-polarised): 5.0 h on 32 vCPUs (AMD EPYC).", "r²SCAN+U single point, 4 runs (54 k-points, spin-polarised): from 4.9 min (79 atoms) to 11 min (80 atoms) on 16 vCPUs (AMD EPYC), summing to 27 min.", "Together these used 323 vCPU-hours.", "Its runs, timed or not, include those on the perfect crystal, but not any shared ones behind its element's energy."]}}